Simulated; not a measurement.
{"formula": "Au2AgAl", "space_group": "P4/mmm", "property": "relaxed structure and formation energy", "method": {"name": "r²SCAN", "program": "our DFT code", "known_error": "On alloys and other crystals with few anions or none in our tests, it missed measured formation enthalpies by 0.05 eV per atom and volumes by 1.5% on average. Its competing phases and elements may have used one too. Put on one zero, their energies agreed within 0.13 meV per atom in nine of ten, but about one magnetic run in fifty ended in another state."}, "notes": ["A learned potential took the relaxation's first steps, and DFT finished it. No distortion of lower symmetry was looked for, except any that an order of spins or orbitals brings, so the crystal may be unstable against one.", "The values with spin–orbit coupling rest on a further run, with no atom moved. All the others leave it out. In our tests on six compounds, our DFT code and VASP differed by 0.01 eV per atom on average in the coupling's effect on the formation energy.", "The hull is built from a list of measured and predicted phases of these elements, in the same method. Most of those were relaxed by a learned potential and then loosely by DFT, which in a few left the potential's cell as it was.", "In our tests the cohesive energies of 22 transition metals missed by 0.4 eV per atom on average, and a compound carries its elements' errors in proportion.", "The states at the Fermi level are averaged over about 0.1 eV.", "The formation energy is relative to fcc Au, fcc Ag and fcc Al."], "caution": "Some of these results are doubtful; see the notes after them.", "structure": {"cell": {"a": 3.107, "c": 6.908}, "sites": [["Au", "2g", 0, 0, 0.2786], ["Ag", "1c", 0.5, 0.5, 0], ["Al", "1d", 0.5, 0.5, 0.5]], "relaxed_in": "r²SCAN", "before_relaxation": {"source": "a calculated one from the Alexandria database", "space_group": "P4/mmm", "cell": {"a": 3.156, "c": 6.903}, "sites": [["Au", "2g", 0, 0, 0.2788], ["Ag", "1c", 0.5, 0.5, 0], ["Al", "1d", 0.5, 0.5, 0.5]]}}, "values": {"formation_energy_eV_per_atom": -0.243, "energy_above_hull_meV_per_atom": 13, "cohesive_energy_eV_per_atom": 3.57, "band_gap_eV": 0.0, "states_at_fermi_level_per_eV_per_atom": 0.25, "unenhanced_sommerfeld_coefficient_mJ_per_K2_per_mol_of_atoms": 0.58, "density_g_per_cm3": 13.17, "volume_Å3_per_atom": 16.67, "magnetic_order": "none", "formation_energy_with_spin_orbit_eV_per_atom": -0.255, "band_gap_with_spin_orbit_eV": 0.0, "states_at_fermi_level_with_spin_orbit_per_eV_per_atom": 0.25, "dimensions_of_bonding": 3, "is_polar": false, "nearest_neighbours_Å": {"Au–Al": 2.68, "Au–Ag": 2.92}, "neighbours": {"Au": "4 Al at 2.68 Å, 4 Ag at 2.92 Å and 5 Au (1 at 3.06 and 4 at 3.11 Å)", "Ag": "8 Au at 2.92 Å and 4 Ag at 3.11 Å", "Al": "8 Au at 2.68 Å and 4 Al at 3.11 Å"}, "shortest_distances_of_other_pairs_Å": {"Ag–Al": 3.45}, "lowest_mixture_of_other_formulas": [{"formula": "Au7Al4", "space_group": "P2_1/m", "share_of_atoms": 0.642, "formation_energy_eV_per_atom": -0.349, "structure_is_from": "our own calculations"}, {"formula": "Ag3Au", "space_group": "Pm-3m", "share_of_atoms": 0.333, "formation_energy_eV_per_atom": -0.059, "structure_is_from": "the Materials Project"}, {"formula": "AuAl2", "space_group": "Fm-3m", "share_of_atoms": 0.025, "formation_energy_eV_per_atom": -0.483, "structure_is_from": "the Materials Project"}], "energy_above_that_mixture_meV_per_atom": 13}, "notes_on_the_results": {"notes": ["Learned potentials relaxed some other structures of this formula and put them higher, and DFT didn't calculate them, so one may still be lower. The nearest is in space group Fm-3m, and is estimated to lie about 55 meV per atom higher.", "The relaxed crystal is itself among the listed phases, one from Alexandria.", "No lower state came from starting with parallel spins."]}, "run_times": {"relaxation_and_ground_state": ["The learned potential PET-MAD, first guess at the structure, which DFT may not use (4 atoms): 12 s on 4 vCPUs (Intel Xeon).", "Our DFT code, r²SCAN single point, 4 runs (4 atoms): from 6 s (128 k-points, spin-polarised) to 8 s (486 k-points, spin-polarised, light settings) on 4 vCPUs (AMD EPYC), summing to 28 s.", "Our DFT code, r²SCAN relaxation (4 atoms, 576 k-points, 7 steps): 16 s on 4 vCPUs (AMD EPYC).", "Our DFT code, r²SCAN relaxation (4 atoms, 3,150 k-points, 5 steps): 11 s on 16 vCPUs (AMD EPYC).", "Our DFT code, r²SCAN single point with band energies (4 atoms, 648 k-points, bands at 288 k-points): 12 s on 4 vCPUs (AMD EPYC).", "Our DFT code, r²SCAN single point with density of states (4 atoms, 2,250 k-points): 13 s on 4 vCPUs (AMD EPYC).", "Our DFT code, r²SCAN+SOC single point with density of states (4 atoms, 2,250 k-points): 19 s on 16 vCPUs (AMD EPYC).", "Together these used 13 vCPU-minutes."]}}